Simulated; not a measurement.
{"formula": "RbSr2PuO5", "space_group": "Immm", "property": "magnetic ordering temperature, exchange couplings and magnons", "method": {"name": "r²SCAN+U (U = 1 eV on Pu) fit to collinear orders' energies, with a classical Monte Carlo", "program": "The DFT code and UppASD 6.0.2", "known_error": "Our tests had too few crystals with such spins to give its error."}, "notes": ["The couplings are from the energies of collinear orders, with the relaxed crystal held. 16 runs were made, in cells of up to 36 atoms. The k-meshes have 15 to 36 points. The order's distortion, which is averaged out of the structure, is left out of these runs too. It lowers the calculated order, so the model can understate that order's stability and its ordering temperature.", "The Curie–Weiss temperature is much rougher than an ordering temperature, and can have the wrong sign where couplings compete.", "With the same couplings, quantum spins S would have mean-field and Curie–Weiss temperatures (S + 1)/S times as large as these classical ones.", "With a U the couplings and magnons may still be too strong. Classical spins order too low, which can hide that in the temperature.", "The remaining notes are on the crystal's structure and ground state.", "With spin–orbit coupling a gap in r²SCAN+U is usually too narrow, so it needn't be nearer the real one than the gap without.", "r²SCAN+U can choose the wrong magnetic order, or give one to a crystal that really has none."], "caution": "Some of these results are doubtful; see the notes after them.", "structure": {"cell": {"a": 4.316, "b": 6.341, "c": 11.726}, "sites": [["Rb", "2a", 0, 0, 0], ["Sr", "4j", 0.5, 0, 0.2771], ["Pu", "2c", 0.5, 0.5, 0], ["O", "2d", 0.5, 0, 0.5], ["O", "8l", 0, 0.2206, 0.3634]], "relaxed_in": "r²SCAN+U (U = 1 eV on Pu)", "starting_structure": "a calculated one from the Alexandria database"}, "values": {"neel_temperature_K": null}, "ground_state": {"method": "r²SCAN+U", "program": "dft", "energy_above_hull_meV_per_atom": 17, "magnetic_order": "antiferromagnetic"}, "notes_on_the_results": {"notes": ["Because of the f moments of Pu, none of the figures below is given as a value.", "They are fitted to E = −Σ J e·e over pairs of unit vectors, so a positive J favours parallel spins. There are 5 couplings, out to 8.6 Å, which take in those of longer bonds. The fit misses the energies by 0.00 meV per spin, where those energies span 12 meV per spin. The spins are Pu 3.0 μB, by the orders' net moments. Spin–orbit coupling is left out, and the functional describes the f moments of Pu badly, so what follows may be far from the truth.", "The chief couplings in meV, each with the first atom's number of such neighbours and how their spins lie: Pu–Pu −5.91 (2 at 4.32 Å, opposed), −0.03 (2 at 6.34 Å, opposed), −0.04 (8 at 7.01 Å, half opposed), −0.01 (4 at 7.67 Å, parallel), −0.03 (2 at 8.63 Å, parallel).", "All of one atom's couplings add up to: Pu +11.8 meV. In such a sum each counts as positive where it favours this order. In the model, parallel spins lie 12 meV per spin above this order, with the structure held.", "In the model this order is stable against every small turn, so no spiral, canting or other order lies lower.", "In a classical Monte Carlo (UppASD) it orders at 2.6 K, against 46 K in mean field. Its couplings of over a twentieth of the strongest join the spins only into chains. The Monte Carlo's figure then rests on what little holds the order together, and on the shape of the sample that was simulated, so it isn't given as a value. Whether and where the real crystal orders would also depend on quantum fluctuations and on the anisotropy, which is left out. The Curie–Weiss temperature is −48 K for these classical spins.", "Magnons, by UppASD's linear spin-wave theory without anisotropy: their band is 7.9 meV wide, and long waves travel at 5.1 km/s in the fastest direction. The long waves' speed in the slowest direction couldn't be settled.", "The remaining notes are on the crystal's structure and ground state.", "The ground state's moments on plutonium are the spins alone, without the orbital moments that spin–orbit coupling brings. The real moments on plutonium, and their order, may be quite different, or they may vanish.", "An order of the f orbitals strains the crystal by up to 0.4% and shifts atoms by up to 0.04 Å, which is averaged out in the structure that is given."]}, "run_times": {"this_property": ["r²SCAN+U single point, 8 runs (18 atoms, spin-polarised): from 80 s to 3.1 min (both of those: 30 k-points) on 4 vCPUs (Intel Xeon), summing to 19 min.", "r²SCAN+U single point, 8 runs (36 atoms, spin-polarised): from 49 s to 2.3 min (both of those: 18 k-points) on 16 vCPUs, summing to 12 min.", "UppASD, classical Heisenberg Monte Carlo temperature scan with the model's ground state and spin waves (2 spins and 18 couplings per cell, supercells of some thousands of spins): 17 s on 16 vCPUs (Intel Xeon).", "Together these used 4.6 vCPU-hours."]}}